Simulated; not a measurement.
{"formula": "Nb2IrTe6", "space_group": "C2/m", "property": "one free layer's structure and bands, and the energy to peel it off the crystal", "method": {"name": "r²SCAN+rVV10", "program": "dft", "known_error": "Layers with moments or a Hubbard U are all but untested against measurement, and in our tests of r²SCAN+rVV10 on others its exfoliation energies lay within the wide scatter of measurements for three crystals and 35% under the one measurement for a fourth, and of gapless layers only graphene has been compared, whose work function it put 0.3 eV too low."}, "notes": ["Energies are for each Å² that the layer has in the crystal.", "The layer's values leave out spin–orbit coupling.", "r²SCAN can give a metal moments that the real one lacks, so the layer's may be false, and so may the bands that it has with them.", "The shortest contact between the crystal's layers is Te–Te.", "The layer was relaxed with about 14 Å of vacuum between its images, keeping its symmetry, and wasn't tested for distortions or unstable vibrations. Its cell is converged to about 0.3% by its stress, with any steps made between relaxations in fixed cells.", "The space group and the ground state are the bulk crystal's, as are the sizes of the errors in the later notes, though their warnings about the method hold for the layer too."], "caution": "Some of these results are doubtful; see the notes after them.", "values": {"exfoliation_energy_meV_per_Å2": 31.2, "exfoliation_energy_meV_per_atom": 129, "exfoliation_energy_from_a_better_stacking_meV_per_Å2": 32.0, "layer_band_gap_eV": 0.0, "layer_states_at_fermi_level_per_eV_per_atom": 0.56, "layer_work_function_eV": 5.11, "layer_magnetic_order": "ferromagnetic", "layer_net_moment_μB_per_formula_unit": 1.34, "layer_thickness_between_outermost_nuclei_Å": 4.03, "layer_strain_when_freed_percent": {"least": -4.3, "greatest": 0.7}, "layer_spacing_in_the_crystal_Å": 6.43, "shortest_contact_between_layers_Å": 3.54}, "structure": {"free_layer": {"layer_group_in_its_standard_setting": "c2/m11", "cell": {"a": 3.661, "b": 9.969, "gamma": 100.58}, "columns": ["element", "x", "y", "height_Å", "moment_within_its_sphere_μB"], "atoms": [["Ir", 0.0, 0.0, 0.0, -0.01], ["Nb", 0.3171, 0.6341, -0.053, 0.48], ["Nb", 0.6829, 0.3659, 0.053, 0.48], ["Te", 0.7794, 0.5587, -2.016, -0.01], ["Te", 0.1088, 0.2175, -1.59, 0.01], ["Te", 0.4414, 0.8827, -1.55, -0.02], ["Te", 0.5586, 0.1173, 1.55, -0.02], ["Te", 0.8912, 0.7825, 1.59, 0.01], ["Te", 0.2206, 0.4412, 2.016, -0.01]], "relaxed_in": "r²SCAN+rVV10"}, "bulk_crystal": {"cell": {"a": 15.017, "b": 3.637, "c": 9.049, "beta": 104.22}, "sites": [["Ir", "2a", 0, 0, 0], ["Nb", "4i", 0.3162, 0, 0.6212], ["Te", "4i", 0.128, 0, 0.5708], ["Te", "4i", 0.1795, 0, 0.1305], ["Te", "4i", 0.4947, 0, 0.2085]], "relaxed_in": "r²SCAN+rVV10", "starting_structure": "a calculated one from the Alexandria database"}}, "ground_state": {"method": "r²SCAN+rVV10", "program": "dft", "energy_above_hull_meV_per_atom": 88, "magnetic_order": "none"}, "notes_on_the_results": {"notes": ["By an estimate from runs of rigid layers, the crystal would gain 0.8 meV/Å² by sliding its layers to another stacking.", "Unlike the crystal, the free layer has moments, from a start with parallel spins, which alone was tried."]}, "run_times": {"this_property": ["r²SCAN+rVV10 single point, 17 runs (9 atoms): from 15 s (90 k-points, cell with vacuum) to 78 s (90 k-points, spin-polarised, cell with vacuum) on 16 vCPUs (AMD EPYC), summing to 11 min.", "r²SCAN+rVV10 relaxation in a fixed cell, 8 runs (9 atoms, 90 k-points, spin-polarised, cell with vacuum): from 38 s (5 steps) to 1.9 min (8 steps) on 16 vCPUs (AMD EPYC), summing to 8.6 min.", "r²SCAN+rVV10 single point with band energies (9 atoms, 90 k-points, bands at 96 k-points, spin-polarised, cell with vacuum): 62 s on 16 vCPUs (AMD EPYC).", "Together these used 5.6 vCPU-hours."]}}